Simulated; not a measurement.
{"title": "On amorphous GaF₃, SiHCl(CH₃)₂ hands one Cl to one Ga atom, and leaves with one of the surface's halogen atoms", "sort": "barrier of a ligand exchange", "process": "A model of a step in thermal atomic layer etching. Materials and reagents are varied systematically, so this pair needn't be a known or workable etch.", "equation": "F* + SiHCl(CH₃)₂ → Cl* + SiHF(CH₃)₂", "notation": "A star marks what is bound to the surface. Each gas is the one written molecule, though some would condense or form dimers, as those of Al and Ga do strongly.", "surface": "amorphous GaF₃. The reacting atom is one of the top Ga atoms, chosen for its low coordination. It starts with 5 F as neighbours, of which 1 F is terminal. Only paths that hand the ligand to that atom were searched.", "series": [{"series": "On fluorides and fluorinated surfaces, SiHCl(CH₃)₂ hands one Cl to a metal atom, and leaves with one of the surface's halogen atoms", "what_changes": "the surface", "here": "amorphous GaF₃"}, {"series": "On surfaces of GaF₃, SiHCl(CH₃)₂ hands one Cl to a metal atom, and leaves with one of the surface's halogen atoms", "what_changes": "the face or the site", "here": "amorphous GaF₃"}, {"series": "On amorphous GaF₃, a reagent hands one Cl to one Ga atom, and leaves with one of the surface's halogen atoms", "what_changes": "the reagent", "here": "SiHCl(CH₃)₂"}, {"series": "On amorphous GaF₃, a compound of Si hands one Cl to one Ga atom, and leaves with one of the surface's halogen atoms", "what_changes": "the ligands that stay", "here": "SiHCl(CH₃)₂"}], "method": {"slab": "The slab is the lowest of 16 melts that were quenched within about 25 ps by the learned potential PET-MAD with D3(BJ). Both its sides were relaxed in r²SCAN+rVV10 before its lowest atoms were held. For this record DFT relaxed all but the 37 held atoms of the slab's 96 (Ga₂₄F₇₂), in a periodic cell of 11.80 by 11.80 Å at 90° (1.39 nm²) that is 27.5 Å high.", "dft": "Plane-wave PAW DFT, with a cutoff of 570 eV (around which the plane waves fade out), the Γ point alone, Gaussian smearing of 0.02 eV and a dipole correction. Each gas is one molecule in a box, at the same cutoff. Structures were converged on r²SCAN+rVV10's own forces, to 0.03 eV/Å unless a doubt says otherwise, by our optimiser, in which a learned potential only chooses the next point. Each energy is then a single point with a search for lower electronic states, magnetic ones included. The values in HSE06-D3(BJ), rev-vdW-DF2, RPBE and ωB97M-V are such single points on r²SCAN+rVV10's structures, and not those methods' own minima or saddles. RPBE has no dispersion term, so can put a state that dispersion binds, as it does a large adsorbed molecule, far too high.", "search": "Paths were searched with the potential PET-MAD (PET-MAD-S 1.6, learned from r²SCAN without spin), with D3(BJ) added. From 15 choices of reacting atoms it relaxed 224 poses with the bonds half made, tried to climb from 40 of them to saddles, and drove the bonds from 20 other starts, and found 20 paths, repeats included. The choices were of these sorts: Si goes to a terminal F of the same Ga atom; Si goes to a bridging F of the same Ga atom; Si goes to a bridging F that isn't bonded to that Ga atom; Si goes to a terminal F that isn't bonded to that Ga atom. 3 of the lowest paths were then tried in DFT. The record gives one that runs downhill from the gas if there is one, and otherwise the lowest, preferring those without side reactions. Each saddle has a negative curvature in DFT, and was followed down on both sides. A lower path, or another reaction altogether, may exist. Any barrier between the gas and the path's start wasn't searched for in DFT. Where a path's products lie above its saddle, it was ranked mostly by their energy in the potential. The potential also searched for deeper bound states, from about 30 starts in which the ligand had already passed.", "zero_point_terms": "They are harmonic, from the vibrations of 17 atoms at and around the reacting bonds, with all the others held.", "warnings": "The optimiser's points go through the program's interface for dynamics, which can warn of a trajectory's energy whenever the search jumps to an unrelated structure. A real change of electronic state at a given structure shows against its single point, and is then listed as a doubt."}, "known_errors": ["This sort missed our check against the temperatures at which chlorosilanes begin to exchange Cl for F on fluoride powders, which tests only an order. Over 14 cases, the path's highest point over the free reagent in r²SCAN+rVV10 put 16 of 22 like pairs (73%) in the measured order, where the mark was 75% and chance gives 50%. No other reagent or sort of surface was tested. Si(CH₃)₄, which doesn't react, lay above SiCl₄ on 5 of the 5 fluorides that have both values, where the mark was 5 of 6. No single step's measured barrier was found.", "A search with twice the effort and another seed led DFT to a highest saddle or a product over 0.1 eV lower in 8 of 28 repeated cases (by up to 1.19 eV), and to another sort of outcome in 3. On bare oxides alone, it found a lower one in 4 of 7. A finer k-mesh changed 14 cases' energies by 0.003 eV on average (0.4% of their mean size), and by at most 0.01.", "Molecules and crystals passed our check of the changes between like cases, against measured or tabulated enthalpies, which include the vibrations that these energies lack. r²SCAN+rVV10's mean errors, with their shares of the enthalpies' mean size, were 0.17 eV (5%) for 19 sublimations of halides, 0.10 eV (9%) for 13 gaseous dimers and adducts, 0.31 eV (33%) for 9 gas reactions that each exchange two to four F for Cl (half of it from InF₃ alone) and 0.33 eV (35%) for 4 reactions that form gaseous acetylacetonates. In the first two groups its values mostly lie above the enthalpies. On r²SCAN+rVV10's structures the four shares were 4, 8, 50 and 52% in HSE06-D3(BJ); 11, 10, 39 and 46% in rev-vdW-DF2; 43, 42, 41 and 53% in RPBE; 4, 5, 35 and 24% in ωB97M-V.", "Energies are electronic ones, extrapolated to no smearing, with no zero-point, thermal or entropy terms and no spin–orbit coupling. They hold for this slab and coverage, and the slab's size wasn't varied for this case."], "doubts": ["An amorphous surface has many unlike sites, and this is one site of one small model."], "reacting_bonds": {"site_and_mechanism": "Si goes to a terminal F of the same Ga atom", "bonds_to_form": ["Cl99–Ga78", "Si97–F61"], "bonds_to_break": ["Si97–Cl99"], "bonds_free_to_break_or_stay": ["F61–Ga78"]}, "outcome": "One saddle was found on the path. This path's largest rise is from the path's end to the products apart. Off this path, a larger rise is the leaving molecule's desorption (with any later settling of the surface), after the exchange, from the most strongly bound state that a separate search found.", "values": [{"quantity": "barrier", "definition": "The energy of the saddle less that of the path's start.", "eV": {"r²SCAN+rVV10": 0.27, "HSE06-D3(BJ)": 0.26, "rev-vdW-DF2": 0.25, "RPBE": 0.42, "ωB97M-V": 0.25}, "agreement": "The slab's 4 methods with dispersion span 0.02 eV, or 7% of r²SCAN+rVV10's value.", "zero_point_term_to_add_eV": {"r²SCAN+rVV10": -0.01}}, {"quantity": "saddle's energy from the gas", "definition": "The energy of the saddle less that of the reactants apart. It's negative where the saddle lies below the gas's level.", "eV": {"r²SCAN+rVV10": -0.38, "HSE06-D3(BJ)": -0.29, "rev-vdW-DF2": -0.28, "RPBE": 0.5, "ωB97M-V": -0.35}, "agreement": "The slab's 4 methods with dispersion agree on the sign, and span 0.10 eV, or 26% of r²SCAN+rVV10's value. RPBE, without dispersion, has the opposite sign to r²SCAN+rVV10.", "zero_point_term_to_add_eV": {"r²SCAN+rVV10": 0.02}}, {"quantity": "reverse barrier", "definition": "The energy of the saddle less that of the path's end.", "eV": {"r²SCAN+rVV10": 0.93, "HSE06-D3(BJ)": 0.95, "rev-vdW-DF2": 0.89, "RPBE": 0.73, "ωB97M-V": 0.98}, "agreement": "The slab's 4 methods with dispersion span 0.09 eV, or 10% of r²SCAN+rVV10's value.", "zero_point_term_to_add_eV": {"r²SCAN+rVV10": -0.01}}, {"quantity": "largest rise", "definition": "Each method's own largest rise from one state to a later one, between the reactants and the products, among the path's states that it calculated. In r²SCAN+rVV10 it's from the path's end to the products apart.", "eV": {"r²SCAN+rVV10": 0.56, "HSE06-D3(BJ)": 0.49, "rev-vdW-DF2": 0.43, "RPBE": 0.5, "ωB97M-V": 0.55}, "agreement": "The slab's 4 methods with dispersion span 0.13 eV, or 23% of r²SCAN+rVV10's value.", "zero_point_term_to_add_eV": {"r²SCAN+rVV10": -0.04}}, {"quantity": "adsorption energy", "definition": "The energy of the path's start less that of the reactants apart. It's negative where the gas binds, before it reacts. Only places near the reacting sites were searched.", "eV": {"r²SCAN+rVV10": -0.65, "HSE06-D3(BJ)": -0.55, "rev-vdW-DF2": -0.53, "RPBE": 0.08, "ωB97M-V": -0.6}, "agreement": "The slab's 4 methods with dispersion agree on the sign, and span 0.12 eV, or 18% of r²SCAN+rVV10's value. RPBE, without dispersion, has the opposite sign to r²SCAN+rVV10.", "zero_point_term_to_add_eV": {"r²SCAN+rVV10": 0.03}}, {"quantity": "reaction energy", "definition": "The energy of the products apart less that of the reactants apart. It's negative where the step releases energy. The surface after was relaxed from this path's end, and may not be in its lowest form.", "eV": {"r²SCAN+rVV10": -0.75, "HSE06-D3(BJ)": -0.75, "rev-vdW-DF2": -0.74, "RPBE": -0.66, "ωB97M-V": -0.78}, "agreement": "The slab's 4 methods with dispersion agree on the sign, and span 0.04 eV, or 5% of r²SCAN+rVV10's value. RPBE, without dispersion, has the same sign as r²SCAN+rVV10.", "zero_point_term_to_add_eV": {"r²SCAN+rVV10": 0.0}}, {"quantity": "reaction energy before anything leaves", "definition": "The energy of the path's end less that of the reactants apart.", "eV": {"r²SCAN+rVV10": -1.31, "HSE06-D3(BJ)": -1.24, "rev-vdW-DF2": -1.17, "RPBE": -0.23, "ωB97M-V": -1.33}, "agreement": "The slab's 4 methods with dispersion agree on the sign, and span 0.16 eV, or 12% of r²SCAN+rVV10's value. RPBE, without dispersion, has the same sign as r²SCAN+rVV10.", "zero_point_term_to_add_eV": {"r²SCAN+rVV10": 0.03}}, {"quantity": "desorption energy of what leaves", "definition": "The energy of the products apart less that of the path's end. It includes the surface's relaxation afterwards, and no barrier to it was searched for.", "eV": {"r²SCAN+rVV10": 0.56, "HSE06-D3(BJ)": 0.49, "rev-vdW-DF2": 0.43, "RPBE": -0.43, "ωB97M-V": 0.55}, "agreement": "The slab's 4 methods with dispersion agree on the sign, and span 0.13 eV, or 23% of r²SCAN+rVV10's value. RPBE, without dispersion, has the opposite sign to r²SCAN+rVV10.", "zero_point_term_to_add_eV": {"r²SCAN+rVV10": -0.04}}, {"quantity": "energy of the deepest bound state that a separate search found", "definition": "From the reactants apart. The potential proposed it, and DFT relaxed it. The way into it wasn't calculated. In it the exchange is done, and the molecule that is to leave is still adsorbed. It has the bonds F61–Ga78 2.09, F61–Si97 1.68, Ga78–Cl99 2.10, Si97–H98 1.48, Si97–C100 1.84 and Si97–C104 1.84 Å.", "eV": {"r²SCAN+rVV10": -1.42, "HSE06-D3(BJ)": -1.36, "rev-vdW-DF2": -1.22, "RPBE": -0.51, "ωB97M-V": -1.42}, "agreement": "The slab's 4 methods with dispersion agree on the sign, and span 0.20 eV, or 14% of r²SCAN+rVV10's value. RPBE, without dispersion, has the same sign as r²SCAN+rVV10."}, {"quantity": "rise from that state", "definition": "The energy of the leaving gas and the surface after the step, less that state's. It is the leaving molecule's desorption (with any later settling of the surface), after the exchange, from the most strongly bound state that a separate search found. It matters only if the molecule reaches that state. The other values count from the path's own states.", "eV": {"r²SCAN+rVV10": 0.67, "HSE06-D3(BJ)": 0.61, "rev-vdW-DF2": 0.48, "RPBE": -0.15, "ωB97M-V": 0.64}, "agreement": "The slab's 4 methods with dispersion span 0.19 eV, or 28% of r²SCAN+rVV10's value. RPBE, without dispersion, has the opposite sign to r²SCAN+rVV10."}], "rate_constants": {"about": "log₁₀ of rates in s⁻¹ over one saddle at one site, by harmonic transition-state theory. Each takes its method's energies, and r²SCAN+rVV10's quantum vibrations of the atoms that the zero-point terms cover, with those under 50 cm⁻¹ raised to that. The spread is that of the methods with dispersion. It isn't the whole error, since tunnelling, other paths, anharmonic motion and the other atoms' entropy are left out. None is given where a barrier is too low for the theory, or from a molecule that the method binds by under 3kT. They haven't been checked against measurements, and aren't rates of growth or etching.", "tables": [{"of": "From the gas over the saddle. It's for a free site and an ideal gas at 1 Torr, and holds while adsorbed molecules mostly desorb again. None is given where they would mostly fill the site.", "rates": [{"celsius": 150, "log10_per_second": {"r²SCAN+rVV10": 3.9, "HSE06-D3(BJ)": 2.8, "rev-vdW-DF2": 2.7, "RPBE": -6.6, "ωB97M-V": 3.6}, "spread_in_decades": 1.2}, {"celsius": 250, "log10_per_second": {"r²SCAN+rVV10": 3.2, "HSE06-D3(BJ)": 2.3, "rev-vdW-DF2": 2.3, "RPBE": -5.2, "ωB97M-V": 2.9}, "spread_in_decades": 0.9}, {"celsius": 350, "log10_per_second": {"r²SCAN+rVV10": 2.7, "HSE06-D3(BJ)": 2.0, "rev-vdW-DF2": 2.0, "RPBE": -4.3, "ωB97M-V": 2.5}, "spread_in_decades": 0.7}]}, {"of": "From the path's start over the saddle. The molecule can desorb instead, so this doesn't rank gases by how readily they react. Another stretch of the step rises by more than this barrier, so the whole step can be slower.", "rates": [{"celsius": 150, "log10_per_second": {"r²SCAN+rVV10": 9.1, "HSE06-D3(BJ)": 9.2, "rev-vdW-DF2": 9.3, "RPBE": null, "ωB97M-V": 9.3}, "spread_in_decades": 0.2}, {"celsius": 250, "log10_per_second": {"r²SCAN+rVV10": 9.7, "HSE06-D3(BJ)": 9.8, "rev-vdW-DF2": 9.9, "RPBE": null, "ωB97M-V": 9.9}, "spread_in_decades": 0.2}, {"celsius": 350, "log10_per_second": {"r²SCAN+rVV10": 10.1, "HSE06-D3(BJ)": 10.2, "rev-vdW-DF2": 10.3, "RPBE": null, "ωB97M-V": 10.3}, "spread_in_decades": 0.2}]}, {"of": "Backwards from the path's end over the saddle. The molecule can desorb instead, so this doesn't rank gases by how readily they react.", "rates": [{"celsius": 150, "log10_per_second": {"r²SCAN+rVV10": 1.3, "HSE06-D3(BJ)": 1.1, "rev-vdW-DF2": 1.8, "RPBE": null, "ωB97M-V": 0.8}, "spread_in_decades": 1.0}, {"celsius": 250, "log10_per_second": {"r²SCAN+rVV10": 3.4, "HSE06-D3(BJ)": 3.2, "rev-vdW-DF2": 3.8, "RPBE": null, "ωB97M-V": 3.0}, "spread_in_decades": 0.8}, {"celsius": 350, "log10_per_second": {"r²SCAN+rVV10": 4.9, "HSE06-D3(BJ)": 4.7, "rev-vdW-DF2": 5.2, "RPBE": null, "ωB97M-V": 4.5}, "spread_in_decades": 0.7}]}]}, "notes": ["In the potential, 1 of the 20 paths that were found reached the product with no saddle."], "states": {"about": "All of these are r²SCAN+rVV10's, unless a key names another method. An atom's number is its place in the cell, and a bonded neighbour is any atom within about 1.3 times the sum of the covalent radii, which at a saddle can be a mere contact. Energies count from the surface before the step, with any arriving gas far away. An imaginary wavenumber is from DFT's curvature along a direction that the optimiser's model gave, so its size is a lower limit. A slab's gap and edges are those of the whole thin slab at its k-points, surface states and underside included, so they aren't the material's own. Where a molecule has no bound empty level, its LUMO is a state of its box. The dipole is the whole cell's, and is positive where its positive end is on top.", "in_order": [{"state": "the surface before the step", "is": "a minimum", "lengths_Å": {"F61–Ga78": 1.71}, "bonded_neighbours_Å": {"F61": "Ga78 1.71", "Ga78": "F61 1.71, F7 1.83, F3 1.85, F26 1.97, F21 2.09"}, "bader_charges_e": {"F61": -0.69, "Ga78": 2.18}, "gap_eV": {"r²SCAN+rVV10": 4.3, "HSE06-D3(BJ)": 5.83}, "band_edges_from_the_vacuum_eV": {"r²SCAN+rVV10": {"highest_filled": -9.67, "lowest_empty": -5.37}, "HSE06-D3(BJ)": {"highest_filled": -10.86, "lowest_empty": -5.03}}, "dipole_e_Å": -0.21}, {"state": "the arriving gas", "is": "a molecule of SiC₂H₇Cl", "lengths_Å": {"Si97–Cl99": 2.07}, "bonded_neighbours_Å": {"Si97": "H98 1.48, C100 1.86, C104 1.86, Cl99 2.07", "Cl99": "Si97 2.07"}, "bader_charges_e": {"Si97": 2.92, "Cl99": -0.8}, "homo_lumo_gap_eV": {"r²SCAN+rVV10": 7.35, "HSE06-D3(BJ)": 7.63}}, {"state": "the path's start", "is": "a minimum", "energy_eV": -0.65, "lengths_Å": {"Cl99–Ga78": 2.44, "Si97–F61": 3.07, "Si97–Cl99": 2.16, "F61–Ga78": 1.75}, "bonded_neighbours_Å": {"F61": "Ga78 1.75", "Ga78": "F61 1.75, F7 1.88, F3 1.89, F26 2.01, F21 2.11, Cl99 2.44", "Si97": "H98 1.48, C100 1.84, C104 1.84, Cl99 2.16", "Cl99": "Si97 2.16, Ga78 2.44"}, "bader_charges_e": {"F61": -0.73, "Ga78": 2.14, "Si97": 2.89, "Cl99": -0.7, "sum over the atoms from the gas": 0.16}, "gap_eV": {"r²SCAN+rVV10": 4.12, "HSE06-D3(BJ)": 5.12}, "dipole_e_Å": 0.74}, {"state": "the saddle", "is": "a saddle", "energy_eV": -0.38, "lengths_Å": {"Cl99–Ga78": 2.24, "Si97–F61": 2.02, "Si97–Cl99": 2.43, "F61–Ga78": 1.86}, "angles_deg": {"Si97–Cl99–Ga78": 89, "F61–Ga78–Cl99": 81, "Cl99–Si97–F61": 73, "Ga78–F61–Si97": 116}, "imaginary_wavenumber_per_cm": 129, "bonded_neighbours_Å": {"F61": "Ga78 1.86, Si97 2.02", "Ga78": "F61 1.86, F7 1.87, F3 1.91, F26 2.01, F21 2.09, Cl99 2.24", "Si97": "H98 1.49, C100 1.85, C104 1.85, F61 2.02, Cl99 2.43", "Cl99": "Ga78 2.24, Si97 2.43"}, "bader_charges_e": {"F61": -0.8, "Ga78": 2.13, "Si97": 2.9, "Cl99": -0.61}, "gap_eV": {"r²SCAN+rVV10": 3.22, "HSE06-D3(BJ)": 4.2}, "dipole_e_Å": 0.35}, {"state": "the path's end", "is": "a minimum", "energy_eV": -1.31, "lengths_Å": {"Cl99–Ga78": 2.12, "Si97–F61": 1.68, "Si97–Cl99": 3.66, "F61–Ga78": 2.08}, "bonded_neighbours_Å": {"F61": "Si97 1.68, Ga78 2.08", "Ga78": "F7 1.87, F3 1.91, F26 2.03, F61 2.08, F21 2.17, Cl99 2.12", "Si97": "H98 1.47, F61 1.68, C104 1.84, C100 1.85", "Cl99": "Ga78 2.12"}, "bader_charges_e": {"F61": -0.87, "Ga78": 2.07, "Si97": 3.0, "Cl99": -0.54}, "gap_eV": {"r²SCAN+rVV10": 3.44, "HSE06-D3(BJ)": 4.49}, "dipole_e_Å": 0.17}, {"state": "the surface after the step", "is": "a minimum", "lengths_Å": {"Cl99–Ga78": 2.08}, "bonded_neighbours_Å": {"Ga78": "F7 1.83, F3 1.85, F26 1.98, F21 2.14, Cl99 2.08", "Cl99": "Ga78 2.08"}, "bader_charges_e": {"Ga78": 2.02, "Cl99": -0.51}, "gap_eV": {"r²SCAN+rVV10": 3.98, "HSE06-D3(BJ)": 5.04}, "band_edges_from_the_vacuum_eV": {"r²SCAN+rVV10": {"highest_filled": -9.16, "lowest_empty": -5.18}, "HSE06-D3(BJ)": {"highest_filled": -9.87, "lowest_empty": -4.83}}, "dipole_e_Å": -0.06}, {"state": "the leaving gas", "is": "a molecule of SiC₂H₇F", "lengths_Å": {"Si97–F61": 1.61}, "bonded_neighbours_Å": {"F61": "Si97 1.61", "Si97": "H98 1.49, F61 1.61, C100 1.85, C104 1.85"}, "bader_charges_e": {"F61": -0.88, "Si97": 3.03}, "homo_lumo_gap_eV": {"r²SCAN+rVV10": 7.66, "HSE06-D3(BJ)": 8.0}}]}, "structures": {"about": "Positions in Å of the reacting groups and the atoms that hold them, with the vacuum along +z. The minima and saddles are r²SCAN+rVV10's. The slab is periodic in its plane, so two bonded atoms may be printed a cell apart.", "the path's start": "F3 10.77 13.17 14.31; F7 8.58 12.67 12.57; F21 9.51 10.90 14.27; F26 8.51 14.86 14.08; F61 7.30 12.42 14.95; Ga78 8.89 12.92 14.41; Si97 7.54 13.70 17.73; H98 8.05 14.31 18.98; Cl99 9.44 13.41 16.73; C100 6.81 12.04 18.03; H101 6.49 11.58 17.10; H102 7.52 11.38 18.53; H103 5.94 12.15 18.69; C104 6.54 14.90 16.74; H105 5.68 15.21 17.33; H106 7.12 15.79 16.49; H107 6.19 14.44 15.82", "the saddle": "F3 10.77 13.17 14.34; F7 8.57 12.68 12.59; F21 9.46 10.90 14.26; F26 8.47 14.84 14.09; F61 7.13 12.37 14.74; Ga78 8.88 12.89 14.42; Si97 6.50 12.52 16.65; H98 6.71 12.70 18.11; Cl99 8.88 13.02 16.65; C100 5.93 10.77 16.47; H101 5.50 10.56 15.49; H102 6.76 10.08 16.63; H103 5.18 10.56 17.24; C104 5.43 13.93 16.11; H105 4.65 14.10 16.86; H106 6.02 14.86 16.05; H107 4.98 13.76 15.14", "the path's end": "F3 10.82 13.17 14.32; F7 8.51 12.68 12.75; F21 9.48 10.86 14.29; F26 8.45 14.87 14.13; F61 7.07 12.06 14.77; Ga78 8.94 12.95 14.55; Si97 6.25 10.95 15.73; H98 7.07 10.84 16.96; Cl99 9.03 13.15 16.66; C100 6.26 9.37 14.78; H101 5.99 9.50 13.73; H102 7.24 8.90 14.82; H103 5.54 8.67 15.22; C104 4.63 11.77 16.03; H105 3.93 11.08 16.51; H106 4.76 12.63 16.70; H107 4.18 12.13 15.11", "the deeper bound state": "F3 10.76 13.10 14.36; F7 8.49 12.82 12.84; F26 8.52 15.24 13.95; F61 9.87 14.68 16.02; Ga78 8.96 13.51 14.55; Si97 9.58 15.77 17.26; H98 9.34 14.88 18.42; Cl99 7.57 12.69 15.88; C100 8.06 16.71 16.80; H101 7.23 16.04 16.58; H102 7.76 17.35 17.63; H103 8.25 17.35 15.93; C104 11.14 16.73 17.41; H105 11.03 17.52 18.16; H106 11.97 16.09 17.71; H107 11.38 17.20 16.46"}, "run_times": ["search for a molecule's low forms with the learned potential OrbMol-v2, 2 runs (11 atoms): 16 s each on 8 vCPUs (AMD EPYC).", "search for the step's paths with the learned potential PET-MAD and D3(BJ) (107 atoms): 3,998 s on 16 vCPUs (AMD EPYC).", "r²SCAN+rVV10 relaxation, with the learned potential PET-MAD choosing the steps, 13 runs (96 to 107 atoms): 54 to 237 s each on 16 vCPUs (AMD EPYC, Intel Xeon).", "r²SCAN+rVV10 single point, with a search for lower electronic states, 16 runs (96 to 107 atoms): 61 to 211 s each on 16 vCPUs (AMD EPYC, Intel Xeon, Intel Xeon 6975P-C).", "r²SCAN+rVV10 relaxation of a molecule in the DFT code, with the learned potential PET-MAD choosing the steps, 3 runs (11 atoms): 23 to 48 s each on 8 vCPUs (AMD EPYC, Intel Xeon).", "r²SCAN+rVV10 single point of a molecule in the DFT code, with a search for lower electronic states, 5 runs (11 atoms): 29 to 39 s each on 8 vCPUs (AMD EPYC, Intel Xeon).", "r²SCAN+rVV10 search for saddles and their ends in the DFT code, with the learned potential PET-MAD choosing the steps (107 atoms): 1,454 s on 16 vCPUs (Intel Xeon).", "rev-vdW-DF2 single point of a molecule in the DFT code, with a search for lower electronic states, 4 runs (11 atoms): 20 to 28 s each on 8 vCPUs (AMD EPYC).", "RPBE single point of a molecule in the DFT code, with a search for lower electronic states, 4 runs (11 atoms): 12 to 15 s each on 8 vCPUs (AMD EPYC).", "HSE06-D3(BJ) single point of a molecule in the DFT code, with a search for lower electronic states, 4 runs (11 atoms): 26 to 35 s each on 8 vCPUs (AMD EPYC).", "ωB97M-V single point of a molecule in the DFT code, with a search for lower electronic states, 2 runs (11 atoms): 77 to 90 s each on 8 vCPUs (AMD EPYC).", "rev-vdW-DF2 single point, with a search for lower electronic states, 4 runs (96 to 107 atoms): 30 to 139 s each on 16 vCPUs (AMD EPYC, Intel Xeon).", "RPBE single point, with a search for lower electronic states, 4 runs (96 to 107 atoms): 46 to 76 s each on 16 vCPUs (Intel Xeon).", "HSE06-D3(BJ) single point, with a search for lower electronic states, 4 runs (96 to 107 atoms): 13 to 16 s each on one H100.", "ωB97M-V single point, with a search for lower electronic states, 4 runs (96 to 107 atoms): 29 to 44 s each on one H100.", "rev-vdW-DF2 single points on 4 structures in the DFT code, with a search for lower electronic states (107 atoms): 176 s on 16 vCPUs (AMD EPYC).", "RPBE single points on 4 structures in the DFT code, with a search for lower electronic states (107 atoms): 517 s on 16 vCPUs (Intel Xeon).", "HSE06-D3(BJ) single points on 4 structures in the DFT code, with a search for lower electronic states (107 atoms): 61 s on one H100.", "ωB97M-V single points on 4 structures in the DFT code, with a search for lower electronic states (107 atoms): 131 s on one H100.", "r²SCAN+rVV10 force constants by finite differences in the DFT code, 5 runs (96 to 107 atoms): 409 to 2,221 s each on 16 vCPUs (AMD EPYC, Intel Xeon).", "r²SCAN+rVV10 force constants by finite differences in the DFT code, 2 runs (11 atoms): 236 to 246 s each on 8 vCPUs (AMD EPYC).", "search for bound states with the learned potential PET-MAD and D3(BJ) (107 atoms): 313 s on 16 vCPUs (AMD EPYC).", "search for low forms with the learned potential PET-MAD and D3(BJ) (96 atoms): 728 s on 16 vCPUs (Intel Xeon).", "r²SCAN+rVV10 relaxation of a molecule in the DFT code, with the learned potential OrbMol-v2 choosing the steps, 2 runs (11 atoms): 19 to 21 s each on 16 vCPUs (AMD EPYC).", "a run of the DFT code that needed more memory, 2 runs (11 atoms): 24 to 42 s each on 8 vCPUs (AMD EPYC).", "ωB97M-V single point of a molecule in the DFT code, with a search for lower electronic states (11 atoms): 19 s on one H100.", "ωB97M-V single point of a molecule in the DFT code, with a search for lower electronic states (11 atoms): 17 s on one H200."]}